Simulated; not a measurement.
{"material": "R-3m Pt₃Te₄(0001) on P-6m2 WN(10-10)", "family": "joints between two conductors", "design": {"substrate": "WN", "film": "Pt3Te4", "fit": 1}, "method": "One abrupt interface between two stoichiometric slabs in vacuum, at 0 K, with the film strained to the substrate. Indices are on the axes of each space group's standard setting. Each crystal was relaxed beforehand in r²SCAN+rVV10 in VASP. The learned potential PET-MAD ranked its faces and endings, and with D3 chose the arrangement, and but for magnetic metals and some other magnets set the film's thinning and inner displacements and each slab's far face, which DFT holds as they are. r²SCAN+rVV10 in our DFT code (PAW, 480 eV, dipole correction) relaxed up to 6 Å on each side of the interface, and the same atoms of each slab alone, for up to three pairs of endings. The values are those of the pair with the highest work of separation less the cost of its two cuts, which is the potential's less what the bare slabs gain in DFT.", "check_against_measurements": {"summary": "The works were compared with published values for 30 pairs. The 6 pairs of solid elements, whose values rest on estimated surface energies, were 0.27 J/m² off (root mean square), but the 24 of a metal on a carbide, nitride or boride, mostly measured as liquid drops and then raised by 28% (the median by which the solid metals' calculated surface energies exceed their liquids' measured surface tensions), were 1.3 J/m² too high on average, and their differences hardly beat predicting none (1.15 against 1.26 J/m²). The work functions of 41 faces, nearly all of elements, were 0.31 eV off, and 0.11 eV too low on average. Works between other compounds, and the distance, are unchecked. About a fifth of the library was added after this comparison: most of its magnets, ordered alloys and semimetals, every crystal of over 24 atoms, and those with Pr, Nd or a noble gas.", "properties": {"work of separation": {"bar": "missed, with an error in a change of 1.18 J/m², against a bar of 0.45 and 1.44 for predicting no change", "least_change_taken_as_resolved": "1.45 J/m²"}, "contact potential": {"bar": "missed, with an error in a change of 0.41 eV, against a bar of 0.30 and 0.82 for predicting no change", "least_change_taken_as_resolved": "0.45 eV"}}}, "warnings": ["Nothing tests how far the two crystals would react in time, or whether this interface could be grown. Other faces, endings or oxygen contents can give very different values."], "substrate": {"formula": "WN", "space_group": "P-6m2", "lattice_lengths_A": [2.845, 2.845, 2.888], "face": "(10-10)", "cells_in_the_ending": 1, "outer_planes_before_relaxing": "N, W at 0.8 Å, N at 2.5 Å", "on_the_relaxed_bare_face": "each element's outermost atom lies at a depth of 0.0 Å for N and 0.7 Å for W", "bare_work_function_eV": 5.06}, "film": {"formula": "Pt3Te4", "space_group": "R-3m", "lattice_lengths_A": [3.997, 3.997, 36.232], "face": "(0001)", "cells_in_the_ending": 1, "outer_planes_before_relaxing": "Te, Pt at 1.2 Å, Pt at 2.7 Å", "on_the_relaxed_bare_face": "each element's outermost atom lies at a depth of 0.0 Å for Te and 1.2 Å for Pt", "note": "The lattice lengths are the unstrained crystal's, and the bare levels the strained film's.", "bare_work_function_eV": 4.75}, "fit": "3 cells of Pt₃Te₄(0001) on 5 of WN(10-10), with [1-210] along [1-21-3], in 41.1 Å² and 71 atoms; the film is strained by +1.6% and −2.5% in the plane and +1.1% along its normal", "values": {"work_of_separation_J_per_m2": 0.48, "shortest_distance_across_A": 3.05, "contact_potential_eV": -0.3}, "standard_errors": {}, "definitions": {"work_of_separation_J_per_m2": "The energy to part the interface into two relaxed slabs, with the film still strained.", "shortest_distance_across_A": "The shortest distance between an atom of the substrate and one of the film.", "contact_potential_eV": "The film's work function less the substrate's, on the bare faces that join."}, "search": ["the learned potential PET-MAD, with D3's dispersion, relaxed 32 placings of 2 pairs of endings, and has a work of separation of 0.44 J/m² for this one", "WN ends, before relaxing and in one cell of its face, in N, W at 0.8 Å, N at 2.5 Å", "Pt₃Te₄ ends, before relaxing and in one cell of its face, in Te, Pt at 1.2 Å, Pt at 2.7 Å"], "other_endings": ["in the same DFT with Pt₃Te₄ ending in Te, Pt at 1.4 Å, Te at 2.8 Å, which ranks 0.06 J/m² behind: contact potential −0.41 eV and work of separation 0.43 J/m², with a bare work function of 4.64 eV for Pt₃Te₄ and Te–N nearest across (its joined cell's furthest atom, of N, moved 0.14 Å)"], "bonding": "shortest distance across 3.05 Å (Te–N, the film's atom first); contacts within 1.17 times their covalent radii and 0.7 Å of both atoms' shortest: none", "structure": {"cell_A": [[2.845, 2.888, 0.0], [-8.535, 5.776, 0.0], [0.0, 0.0, 36.0]], "symbols": "W N W N W N W N W N W N W N W N W N W N W N W N W N W N W N W N W N W N W N W N W N W N W N W N W N Te Pt Te Te Pt Pt Te Te Pt Te Te Pt Pt Te Te Pt Te Te Pt Pt Te", "substrate_atoms": 50, "positions_from_the_learned_potential_A": [[-5.69, 5.77, 6.56], [-4.27, 7.22, 7.27], [-4.27, 5.77, 8.92], [-5.69, 4.33, 9.77], [-5.69, 5.78, 11.4], [-4.27, 7.22, 12.22], [-4.27, 5.77, 13.89], [-5.69, 4.33, 14.67], [-5.69, 5.77, 16.34], [-4.28, 7.23, 17.02], [-2.84, 2.89, 6.56], [-1.42, 4.33, 7.27], [-1.42, 2.89, 8.92], [-0.0, 4.33, 9.77], [-2.84, 2.89, 11.4], [-1.42, 4.33, 12.22], [-1.43, 2.89, 13.87], [-0.0, 4.34, 14.64], [-2.85, 2.88, 16.3], [-1.4, 4.3, 17.0], [-2.84, 5.77, 6.56], [-4.27, 4.33, 7.27], [-1.42, 5.77, 8.92], [-2.85, 4.33, 9.77], [-2.84, 5.78, 11.4], [-4.27, 4.33, 12.22], [-4.27, 2.89, 13.88], [-2.85, 4.34, 14.66], [-2.85, 5.77, 16.35], [-4.26, 4.32, 17.02], [-5.69, 8.66, 6.56], [-7.11, 7.22, 7.27], [-7.11, 5.77, 8.92], [-5.69, 7.22, 9.77], [-8.53, 5.78, 11.4], [1.42, 1.44, 12.22], [-7.11, 5.77, 13.88], [-5.69, 7.21, 14.66], [-5.69, 8.66, 16.3], [1.4, 1.46, 16.99], [0.0, 2.89, 6.56], [-1.42, 1.44, 7.27], [1.42, 2.89, 8.92], [-0.0, 1.45, 9.77], [0.0, 2.89, 11.4], [-1.42, 1.44, 12.22], [1.42, 2.88, 13.87], [-0.0, 1.44, 14.63], [-0.0, 2.88, 16.29], [-1.42, 1.43, 16.96], [-2.45, 5.72, 29.44], [-4.66, 5.04, 28.02], [-3.06, 3.41, 26.63], [-2.41, 5.6, 23.9], [-4.61, 4.93, 22.68], [-3.97, 7.14, 21.22], [-2.4, 5.52, 19.95], [-1.51, 1.87, 29.44], [-0.86, 4.08, 28.02], [0.73, 2.45, 26.63], [-1.48, 1.77, 23.89], [-0.82, 3.97, 22.64], [-3.04, 3.31, 21.16], [-1.4, 1.66, 20.03], [-6.25, 6.68, 29.44], [0.09, 0.23, 28.02], [-4.01, 7.27, 26.63], [-6.2, 6.58, 23.92], [-8.39, 5.9, 22.68], [0.8, 2.32, 21.2], [-6.13, 6.43, 19.99]], "relaxed_positions_A": [[-5.69, 5.77, 6.56], [-4.27, 7.22, 7.27], [-4.27, 5.77, 8.92], [-5.69, 4.33, 9.77], [-5.69, 5.78, 11.4], [-4.27, 7.22, 12.22], [-4.27, 5.77, 13.9], [-5.69, 4.33, 14.68], [-5.69, 5.78, 16.34], [-4.27, 7.23, 17.04], [-2.84, 2.89, 6.56], [-1.42, 4.33, 7.27], [-1.42, 2.89, 8.92], [-0.0, 4.33, 9.77], [-2.84, 2.89, 11.4], [-1.42, 4.33, 12.22], [-1.42, 2.89, 13.87], [-0.0, 4.33, 14.64], [-2.84, 2.89, 16.31], [-1.4, 4.31, 17.03], [-2.84, 5.77, 6.56], [-4.27, 4.33, 7.27], [-1.42, 5.77, 8.92], [-2.85, 4.33, 9.77], [-2.84, 5.78, 11.4], [-4.27, 4.33, 12.22], [-4.27, 2.89, 13.89], [-2.84, 4.34, 14.67], [-2.84, 5.78, 16.37], [-4.26, 4.33, 17.04], [-5.69, 8.66, 6.56], [-7.11, 7.22, 7.27], [-7.11, 5.77, 8.92], [-5.69, 7.22, 9.77], [-8.53, 5.78, 11.4], [1.42, 1.44, 12.22], [-7.11, 5.77, 13.89], [-5.69, 7.21, 14.66], [-5.69, 8.67, 16.31], [1.4, 1.47, 17.01], [0.0, 2.89, 6.56], [-1.42, 1.44, 7.27], [1.42, 2.89, 8.92], [-0.0, 1.45, 9.77], [0.0, 2.89, 11.4], [-1.42, 1.44, 12.22], [1.42, 2.89, 13.87], [0.0, 1.45, 14.64], [0.0, 2.89, 16.3], [-1.42, 1.44, 17.0], [-2.44, 5.69, 29.36], [-4.64, 5.01, 27.94], [-3.05, 3.38, 26.54], [-2.41, 5.6, 23.88], [-4.62, 4.92, 22.67], [-3.98, 7.13, 21.2], [-2.41, 5.52, 19.94], [-1.49, 1.84, 29.36], [-0.85, 4.05, 27.94], [0.75, 2.42, 26.54], [-1.48, 1.77, 23.89], [-0.83, 3.96, 22.63], [-3.05, 3.3, 21.15], [-1.41, 1.65, 20.04], [-6.23, 6.65, 29.36], [0.1, 0.2, 27.94], [-3.99, 7.23, 26.54], [-6.21, 6.58, 23.9], [-8.4, 5.89, 22.68], [0.8, 2.31, 21.18], [-6.14, 6.41, 19.99]], "largest_force_eV_per_A": 0.025}, "run_times": ["structure search with the learned potential PET-MAD and D3 (71 atoms): 73 s on 16 vCPUs (Intel Xeon).", "r²SCAN+rVV10 relaxation of a slab in our DFT code, 5 runs (21 to 71 atoms): 51 to 120 s each on 16 vCPUs (Intel Xeon).", "r²SCAN+rVV10 single point of a slab in our DFT code, 5 runs (21 to 71 atoms): 59 to 222 s each on 16 vCPUs (Intel Xeon)."]}